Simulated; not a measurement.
{"formula": "SrTi(BO3)2", "space_group": "R-3", "property": "large polarons", "method": {"name": "r²SCAN, by Fröhlich's model and Feynman's solution of it, from the band masses, the Born charges and the vibrations at Γ", "program": "dft", "known_error": "In our tests on six simple semiconductors and halides, the electrons' coupling lay within 20% of the value that follows from measurements in five (listed by Devreese, arXiv:cond-mat/0004497) and was half of it in CuCl (whose measured phonon we took from memory), and holes, edges of d or f bands and compounds of Pb, Bi or Po weren't tested."}, "notes": ["Masses are in electron masses, at the polar phonons' energy from each band edge, and α is the Fröhlich coupling. The model leaves out short-range forces, which can trap a carrier whatever its α.", "Here k is in the reciprocal vectors of the cell that is given.", "The remaining notes are on the crystal's structure and ground state.", "In a wide-gap oxide of Ti, V, Nb, Ta, Mo or W, the gap in r²SCAN is typically 0 to 15% below the measured edge of absorption, by our tests."], "structure": {"cell": {"a": 4.916, "c": 16.144}, "sites": [["Sr", "3a", 0, 0, 0], ["Ti", "3b", 0, 0, 0.5], ["B", "6c", 0, 0, 0.2352], ["O", "18f", 0.026, 0.4291, 0.9045]], "relaxed_in": "r²SCAN", "starting_structure": "a calculated one, made by putting other elements into a structure from the Materials Project or the Crystallography Open Database and relaxing it with the learned potential PET-OMat"}, "values": {"electron_frohlich_coupling": 5.84, "electron_polaron_binding_meV": null, "electron_polaron_mass_m_e": null, "hole_frohlich_coupling": 4.22, "hole_polaron_binding_meV": 336, "hole_polaron_mass_m_e": null, "mean_longitudinal_polar_phonon_meV": 77}, "ground_state": {"method": "r²SCAN", "program": "dft", "energy_above_hull_meV_per_atom": 8, "magnetic_order": "none"}, "notes_on_the_results": {"notes": ["ε∞ is 3.72 and ε₀ is 14.6, and 1/ε∞ − 1/ε₀, as a mean over directions, is 0.200. The longitudinal polar modes that screen most lie between 43 and 172 meV. One mean stands for them only roughly.", "Electrons, at Γ: the conductivity mass is 4.3, and α uses ⟨√m⟩² = 4.0. Summed over the polar modes, α is 5.84, and with a mean phonon of 73 meV the length √(ħ/2mω) is 3.6 Å. The polaron is bound by 475 meV, and its mass is 34. With the band's anisotropy, the coupling adds to the polaron's mass, to first order, as α = 6.70 would in a round band. By direction and band, the masses run from about 2.5 to 21 or more, so one mass stands for them only roughly. The polaron's binding and mass count as no value, since so strongly coupled a carrier may well trap itself and hop, which a large polaron's model doesn't describe. Many carriers would lie further from the edge than the band was followed, so the conductivity mass and the polaron's mass are rough. Another valley at the zone-boundary point k = (0, 0.5, 1), 0.14 eV further from the gap, is left out.", "Holes, at the zone-boundary point k = (0, 0.5, 1): the conductivity mass is 2.3, and α uses ⟨√m⟩² = 2.2. Summed over the polar modes, α is 4.22, and with a mean phonon of 75 meV the length √(ħ/2mω) is 4.8 Å. The polaron is bound by 336 meV, and its mass is 7.8. With the band's anisotropy, the coupling adds to the polaron's mass, to first order, as α = 5.10 would in a round band. By direction and band, the masses run from about 0.93 to 8.9 or more, so one mass stands for them only roughly. So heavy a carrier, with so short a length, may really be a small polaron, which this model doesn't describe. The band is no ellipsoid, and by a rough estimate its warping could change the polaron's mass by over a fifth. So the polaron's mass counts as no value. Another valley at a point near k = (0.13, −0.05, 1.39), 0.08 eV further from the gap, is left out. By another interpolation of the bands, summed over the whole zone with any other valleys, the conductivity mass is about 2.7 instead.", "Each band within 0.12 eV of an edge is calculated out to 0.4 Å⁻¹ from it, and interpolated smoothly between the calculated directions. The conductivity mass is from the carriers' mean squared speed in those bands, by Boltzmann's weights. Their kT is set to two fifths of the phonons' energy, so that a parabolic band's current would be carried at that energy.", "For the coupling and the range of masses, a band is taken as a parabola in each direction, which understates α and the polaron's mass where it flattens further out. Where it doesn't reach the phonons' energy, the parabola is fitted where it comes nearest to that, and is rough. In the coupling, a split-off band counts by its Boltzmann factor at 300 K, or is left out if it's over 0.04 eV away and flat in some direction. A polaron's mass is the conductivity mass times the factor that Feynman's whole solution gives for the ellipsoid that best fits its band."]}, "run_times": {"this_property": ["r²SCAN DFPT Γ-point phonons, permittivity and Born charges with their ground state (10 atoms, 98 k-points, further k-points of its own for the field's response): 14 s on 16 vCPUs (AMD EPYC).", "r²SCAN single point with band energies, 8 runs (10 atoms, 98 k-points): from 6 s (bands at 15 k-points) to 17 s (bands at 189 k-points) on 4 vCPUs (AMD EPYC), summing to 78 s.", "r²SCAN single point with band energies, 5 runs (10 atoms, 98 k-points): from 7 s to 21 s (both of those: bands at 19 k-points) on 4 vCPUs (Intel Xeon), summing to 71 s.", "Together these used 14 vCPU-minutes."]}}